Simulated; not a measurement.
{"material": "amorphous SiO₂/largely crystalline HfO₂ with an oxide layer of W", "family": "dipole layers between amorphous silica and largely crystalline hafnia", "design": {"dopant": "W", "codopant": null, "share": 50}, "added_cations_1e14_per_cm2": {"W": 7.26}, "method": "Learned potentials made this structure. NEP89 quenched the two films, and PET-MAD relaxed them, and then, with every mass set to 25 u, melted the middle of the stack at 5000 K, held it at 3200 K for 4.5 ps, cooled it to 1400 K in 9 ps and then to 100 K, and relaxed it. r²SCAN at 500 eV (PAW, Γ point, dipole correction) then relaxed it for up to 12 steps, towards 0.12 eV/Å. Atoms tagged 0 stayed where the potentials put them, and those tagged 2 moved as one body. The undoped stacks' and crystalline oxides' values were calculated beforehand in the DFT code, with the same PAW files. A threshold shift is the vacuum step of a blank, which is the same stack with a layer of HfO₂, less this stack's.", "check_against_measurements": "This method missed its check: for six elements, differences between mean shifts were 0.32 V off, where 0.25 was allowed and predicting no change gives 0.44. That supports a large change's direction, and not its size. The other quantities are unchecked. No measured shift was compared for W.", "limits": "There is no silicon channel, gate metal or fixed charge, and the layer was put at the interface by hand. The potentials have no explicit long-range electrostatics. PET-MAD's energies favour large dipoles more than r²SCAN's do, so it probably exaggerates differences between layers. The slab's free faces can set its gap. The melt's height is fixed by an assumed volume for each oxide, which the added thickness mostly repeats.", "note": "This is one small glass. Its step scatters from glass to glass by 0.6 to 1.2 V, depending on the layer, so only the mean of many is a prediction. A state's shares are as the DFT code divides it among the atoms, and another division would give other shares.", "zero_of_the_shifts": "The blank only adds HfO₂ to HfO₂, which should shift nothing, yet its vacuum step lies 0.26 ± 0.05 V from that of the stack with no layer, for an unknown cause. So the zero of these shifts is unsure by about that much, and those from the blank were mostly more negative than the measured ones. This layer's mean shift is negative from the blank and positive from the stack with no layer, so the calculation doesn't show which way it moves a threshold.", "threshold_shift_of_all_cells_V": {"mean": -0.239, "standard_error": 0.08, "cells": 127, "mean_from_the_stack_with_no_layer": 0.022}, "r2SCAN": {"vacuum_step_hafnia_less_silica_eV": -2.547, "slab_gap_eV": 2.065, "highest_filled_state_shares": {"O": 0.95, "Si": 0.04, "Hf": 0.0, "W": 0.01}, "lowest_empty_state_shares": {"O": 0.36, "Si": 0.0, "Hf": 0.06, "W": 0.58}, "threshold_shift_V": 0.161, "largest_force_left_eV_per_angstrom": 0.315, "dopants": {"W": {"effective_coordination_number": 4.42, "oxygen_bond_angstrom": 1.828, "share_of_its_oxygens_on_Si": 0.3, "share_of_its_oxygens_on_Hf": 0.46}}, "Si_O_Si_bridges": 42, "oxygens_on_one_Si": 12, "O_O_bonds": 0}, "structure_from_the_learned_potentials": {"cell_angstrom": [10.5, 10.5, 31.0], "elements": "O Si Si Si O O O Si O O O Si Si O Si O Si Si Si O Si O O Si O O O Si Si O O O O O Si O O Si O O Si O O O O Si O O Si O O O O Si O Si O O O Si Si O O Si O O O O O O O O Hf O O Hf O O O O Hf O O Hf Hf O Hf O O O Hf O Hf O O O O O Hf O Hf O O O Hf O O Hf O O Hf Hf O O Hf O O O O Hf Hf O O O O Hf O Hf O O Hf O O O Hf O O O Hf O Hf O O Hf O O O O W O O W O O O O O O O O W O O O O O W W O O W W O W O O", "tags": "11100011111001000110111001011001110001011000001100101011000001110010000121212211121221122211111221212111221211112122221122111122221211222222112111111111111111111111111111111111", "positions_angstrom": [[5.404, 5.558, 18.215], [4.385, 4.626, 11.192], [6.749, 6.894, 9.261], [1.159, 3.825, 6.117], [6.919, 7.622, 6.132], [6.469, 1.469, 6.354], [0.046, 4.022, 9.984], [9.921, 2.852, 10.905], [1.741, 0.877, 13.301], [2.099, 8.908, 13.136], [4.138, 8.584, 11.032], [8.874, 3.632, 6.442], [10.361, 4.846, 8.617], [3.379, 0.354, 11.387], [3.841, 4.795, 5.92], [1.033, 4.197, 7.703], [7.846, 0.888, 7.031], [7.007, 1.049, 9.999], [4.237, 10.0, 10.292], [4.77, 3.497, 5.522], [7.179, 4.064, 10.562], [9.97, 1.409, 10.076], [8.981, 7.915, 16.925], [8.081, 8.376, 7.016], [1.217, 0.791, 8.353], [6.75, 2.618, 9.95], [1.856, 8.238, 7.534], [2.097, 10.256, 12.196], [0.38, 0.086, 9.568], [8.982, 2.022, 6.736], [10.392, 9.069, 8.986], [5.965, 4.418, 11.555], [4.839, 6.725, 12.992], [7.891, 9.86, 15.191], [2.26, 1.358, 7.251], [3.602, 4.779, 7.52], [3.718, 9.927, 8.744], [1.663, 7.78, 14.211], [2.317, 4.683, 5.328], [7.812, 0.756, 11.423], [4.974, 6.646, 17.051], [7.567, 8.204, 8.576], [1.594, 2.268, 6.102], [10.159, 4.002, 5.49], [4.715, 6.122, 5.599], [6.066, 3.047, 6.405], [4.145, 6.089, 10.574], [5.688, 0.168, 10.159], [0.318, 7.854, 8.01], [0.245, 6.421, 8.783], [1.025, 10.094, 10.981], [8.157, 9.908, 6.475], [9.636, 0.441, 13.448], [4.162, 3.597, 8.462], [0.127, 2.63, 12.337], [4.896, 7.232, 11.492], [7.372, 3.883, 5.88], [3.384, 2.216, 8.063], [7.768, 0.681, 8.617], [3.17, 9.232, 7.368], [5.41, 7.195, 6.609], [3.973, 3.616, 10.022], [7.406, 5.396, 9.614], [0.343, 1.6, 13.556], [5.585, 6.609, 8.124], [2.811, 0.039, 6.474], [3.458, 4.302, 12.439], [9.612, 7.793, 6.889], [8.996, 4.578, 7.765], [4.389, 8.449, 6.677], [5.712, 3.369, 7.976], [6.342, 7.432, 10.719], [4.238, 0.098, 25.243], [9.614, 1.821, 21.754], [5.71, 0.099, 23.858], [3.041, 0.297, 21.561], [2.945, 8.856, 25.615], [8.23, 7.097, 23.664], [9.726, 8.804, 21.796], [7.154, 8.826, 21.954], [6.89, 3.302, 14.925], [8.233, 3.598, 23.665], [7.166, 0.054, 20.112], [4.238, 3.599, 25.246], [6.822, 5.351, 24.15], [4.788, 10.087, 20.778], [0.068, 5.082, 19.533], [5.705, 7.1, 23.856], [0.139, 1.848, 25.666], [0.138, 8.85, 25.669], [0.397, 1.836, 20.114], [6.083, 8.979, 18.495], [5.863, 1.615, 20.424], [7.098, 1.775, 22.053], [10.057, 7.101, 19.933], [2.984, 0.1, 23.658], [5.386, 8.847, 25.671], [2.03, 8.876, 21.953], [9.49, 3.598, 25.246], [9.859, 0.044, 19.939], [1.571, 5.353, 24.144], [1.762, 1.937, 21.95], [7.192, 7.107, 20.061], [4.204, 5.922, 15.875], [1.575, 1.85, 24.143], [0.454, 7.102, 23.853], [8.509, 3.552, 11.328], [6.825, 1.849, 24.151], [1.858, 0.221, 20.012], [9.553, 5.208, 21.429], [8.356, 3.526, 21.507], [8.639, 7.038, 21.519], [5.71, 3.6, 23.859], [7.096, 5.372, 22.003], [1.574, 8.851, 24.142], [0.459, 0.1, 23.852], [0.136, 5.35, 25.669], [5.383, 5.35, 25.672], [2.211, 7.515, 19.778], [2.963, 3.733, 21.456], [9.488, 7.099, 25.246], [8.236, 0.093, 23.666], [1.8, 5.441, 21.958], [8.494, 2.673, 16.309], [6.211, 7.492, 16.423], [8.593, 0.041, 21.582], [2.982, 3.601, 23.662], [9.492, 0.096, 25.245], [8.196, 5.351, 25.62], [8.199, 1.851, 25.621], [0.614, 8.899, 20.212], [2.942, 5.355, 25.615], [4.313, 5.344, 21.826], [0.324, 2.132, 17.857], [6.823, 8.849, 24.149], [2.978, 7.108, 23.66], [0.457, 3.601, 23.854], [2.946, 1.852, 25.614], [4.235, 7.101, 25.244], [5.386, 1.849, 25.672], [3.027, 7.003, 21.55], [6.703, 3.543, 20.202], [8.196, 8.848, 25.622], [5.762, 5.456, 20.43], [0.074, 7.47, 14.293], [3.126, 3.404, 17.288], [4.191, 4.108, 19.761], [0.938, 8.93, 18.124], [10.156, 3.176, 16.575], [0.156, 4.748, 15.32], [5.008, 1.84, 18.594], [4.659, 3.517, 17.981], [2.368, 6.398, 13.878], [9.469, 3.334, 19.815], [3.906, 7.689, 17.751], [4.81, 7.476, 20.613], [6.797, 1.522, 13.937], [10.232, 5.415, 12.557], [1.515, 3.692, 19.993], [8.271, 4.525, 14.262], [9.706, 5.729, 14.132], [7.008, 9.223, 12.901], [9.838, 4.603, 17.695], [2.029, 8.06, 15.822], [8.169, 7.026, 14.401], [0.296, 2.218, 15.035], [6.119, 8.8, 20.182], [2.045, 7.637, 17.63], [5.936, 3.468, 16.68], [1.351, 6.053, 17.866], [7.799, 0.204, 13.196], [7.79, 8.15, 15.733], [5.421, 4.277, 14.21], [3.73, 5.105, 14.137], [4.238, 2.016, 21.509], [2.757, 3.91, 14.844]]}, "structure_after_r2SCAN": {"cell_angstrom": [10.5, 10.5, 31.0], "elements": "O Si Si Si O O O Si O O O Si Si O Si O Si Si Si O Si O O Si O O O Si Si O O O O O Si O O Si O O Si O O O O Si O O Si O O O O Si O Si O O O Si Si O O Si O O O O O O O O Hf O O Hf O O O O Hf O O Hf Hf O Hf O O O Hf O Hf O O O O O Hf O Hf O O O Hf O O Hf O O Hf Hf O O Hf O O O O Hf Hf O O O O Hf O Hf O O Hf O O O Hf O O O Hf O Hf O O Hf O O O O W O O W O O O O O O O O W O O O O O W W O O W W O W O O", "tags": "11100011111001000110111001011001110001011000001100101011000001110010000121212211121221122211111221212111221211112122221122111122221211222222112111111111111111111111111111111111", "positions_angstrom": [[5.658, 6.532, 18.068], [4.376, 4.719, 11.184], [6.747, 6.916, 9.259], [1.159, 3.825, 6.117], [6.919, 7.622, 6.132], [6.469, 1.469, 6.354], [0.037, 4.072, 9.988], [9.927, 2.913, 10.901], [1.786, 1.073, 13.254], [2.256, 9.133, 12.995], [4.183, 8.723, 11.065], [8.874, 3.632, 6.442], [10.361, 4.846, 8.617], [3.387, 0.546, 11.265], [3.841, 4.795, 5.92], [1.033, 4.197, 7.703], [7.846, 0.888, 7.031], [7.025, 1.096, 9.99], [4.246, 10.099, 10.258], [4.77, 3.497, 5.522], [7.185, 4.106, 10.594], [9.946, 1.459, 10.09], [8.738, 8.105, 16.695], [8.081, 8.376, 7.016], [1.217, 0.791, 8.353], [6.799, 2.669, 9.947], [1.856, 8.238, 7.534], [2.127, 10.482, 12.111], [0.35, 0.114, 9.548], [8.982, 2.022, 6.736], [10.392, 9.069, 8.986], [5.944, 4.447, 11.572], [4.844, 6.87, 12.986], [8.264, 10.432, 15.239], [2.26, 1.358, 7.251], [3.602, 4.779, 7.52], [3.718, 9.927, 8.744], [1.722, 8.156, 14.136], [2.317, 4.683, 5.328], [7.755, 0.78, 11.456], [5.032, 7.383, 16.809], [7.567, 8.204, 8.576], [1.594, 2.268, 6.102], [10.159, 4.002, 5.49], [4.715, 6.122, 5.599], [6.066, 3.047, 6.405], [4.176, 6.191, 10.571], [5.688, 0.254, 10.107], [0.318, 7.854, 8.01], [0.245, 6.421, 8.783], [1.023, 10.2, 10.964], [8.157, 9.908, 6.475], [9.675, 0.791, 13.356], [4.162, 3.597, 8.462], [0.253, 2.882, 12.28], [4.913, 7.35, 11.473], [7.372, 3.883, 5.88], [3.384, 2.216, 8.063], [7.768, 0.681, 8.617], [3.17, 9.232, 7.368], [5.41, 7.195, 6.609], [3.962, 3.694, 10.027], [7.404, 5.431, 9.648], [0.428, 1.87, 13.515], [5.585, 6.609, 8.124], [2.811, 0.039, 6.474], [3.417, 4.538, 12.453], [9.612, 7.793, 6.889], [8.996, 4.578, 7.765], [4.389, 8.449, 6.677], [5.712, 3.369, 7.976], [6.361, 7.499, 10.716], [4.462, 1.13, 25.041], [9.796, 2.822, 21.554], [5.934, 1.131, 23.656], [3.232, 1.306, 21.352], [3.17, 9.888, 25.413], [8.455, 8.129, 23.462], [9.924, 9.801, 21.602], [7.341, 9.85, 21.764], [7.019, 3.849, 14.892], [8.458, 4.63, 23.463], [7.349, 1.008, 19.863], [4.462, 4.631, 25.044], [7.046, 6.383, 23.947], [4.978, 11.107, 20.572], [0.171, 6.002, 19.244], [5.93, 8.132, 23.654], [0.363, 2.88, 25.464], [0.363, 9.882, 25.466], [0.569, 2.803, 19.904], [6.168, 9.894, 18.245], [6.037, 2.585, 20.251], [7.299, 2.752, 21.849], [10.239, 8.08, 19.731], [3.209, 1.132, 23.455], [5.61, 9.879, 25.469], [2.227, 9.89, 21.759], [9.714, 4.63, 25.044], [10.023, 1.017, 19.748], [1.796, 6.385, 23.942], [1.959, 2.948, 21.755], [7.399, 8.16, 19.839], [4.29, 6.282, 15.918], [1.8, 2.883, 23.94], [0.678, 8.134, 23.651], [8.514, 3.596, 11.379], [7.05, 2.881, 23.949], [2.03, 1.212, 19.826], [9.731, 6.178, 21.187], [8.534, 4.521, 21.29], [8.845, 8.031, 21.305], [5.934, 4.632, 23.657], [7.299, 6.426, 21.796], [1.798, 9.883, 23.939], [0.683, 1.132, 23.65], [0.361, 6.382, 25.466], [5.608, 6.382, 25.47], [2.412, 8.536, 19.573], [3.122, 4.748, 21.242], [9.712, 8.131, 25.043], [8.46, 1.125, 23.463], [2.003, 6.465, 21.779], [8.68, 3.33, 16.204], [6.062, 8.28, 15.939], [8.774, 1.03, 21.377], [3.207, 4.633, 23.46], [9.717, 1.129, 25.043], [8.421, 6.383, 25.417], [8.423, 2.883, 25.418], [0.791, 9.893, 20.007], [3.167, 6.387, 25.413], [4.5, 6.347, 21.62], [0.541, 2.871, 17.741], [7.048, 9.881, 23.947], [3.203, 8.14, 23.457], [0.682, 4.633, 23.651], [3.171, 2.884, 25.412], [4.459, 8.133, 25.042], [5.611, 2.881, 25.469], [3.224, 8.018, 21.356], [6.84, 4.552, 20.056], [8.421, 9.88, 25.42], [5.938, 6.462, 20.234], [0.125, 7.902, 14.159], [3.27, 4.119, 17.227], [4.315, 5.149, 19.548], [1.072, 9.859, 17.91], [10.371, 3.791, 16.353], [0.148, 5.142, 14.873], [5.205, 2.83, 18.464], [4.816, 4.486, 17.806], [2.399, 6.731, 13.99], [9.575, 4.276, 19.568], [4.008, 8.487, 17.471], [5.009, 8.5, 20.452], [6.97, 2.032, 13.923], [10.082, 5.989, 12.212], [1.629, 4.704, 19.811], [8.161, 5.148, 14.036], [9.667, 6.254, 13.825], [6.765, 9.714, 13.421], [10.144, 5.306, 17.371], [2.057, 8.716, 15.659], [8.214, 7.627, 14.035], [0.402, 2.548, 14.966], [6.318, 9.797, 19.933], [2.152, 8.506, 17.487], [6.24, 4.371, 16.651], [1.473, 6.923, 17.773], [7.811, 0.593, 13.294], [7.782, 8.697, 15.416], [5.347, 4.484, 14.239], [3.72, 5.386, 14.115], [4.411, 3.037, 21.297], [2.696, 4.268, 14.888]]}, "run_times": ["melt and quench of 2 cells with the learned potential PET-MAD, 64 runs (176 atoms): 2,266 to 5,828 s each on 4 vCPUs (AMD EPYC, Intel Xeon).", "r²SCAN relaxation, 126 runs (176 atoms): 113 to 816 s each on 16 vCPUs (AMD EPYC, Intel Xeon).", "HSE06 single point, 4 runs (176 atoms): 574 to 992 s each on 16 vCPUs (AMD EPYC, Intel Xeon).", "r²SCAN relaxation (176 atoms): 554 s on 16 vCPUs (AMD EPYC)."]}